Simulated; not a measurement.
{"formula": "Tl2HgSiS4", "space_group": "I-42m", "property": "orbital make-up of the electronic states", "method": {"name": "r²SCAN+rVV10, with Löwdin's projections of the states", "program": "our DFT code", "known_error": "In our tests on 61 crystals, our DFT code and VASP agreed within 0.05 eV on a centre and 1 point on a share nine times in ten, but another choice of orbitals often changes a share by 10 to 60% of itself, and typically moves a centre by 0.1 eV, or by 0.3 for an early metal's d and 0.7 for a metal's p."}, "notes": ["Our DFT code projects the states on free atoms' orbitals, made orthogonal by Löwdin's method, and our own script averages over energy, so counts and shares are approximate.", "A shell's centre is the mean energy of the middle 80% of its filled states, over all its element's atoms, and its marks are the means around their 10% and 90% points. Its count includes its share of the bonds, so a formally empty shell has one too.", "Energies are from the valence-band top, and states are counted down to −17 eV. A shell may have gaps between its marks, so its centre is a mean and needn't be a level. Weight in a distant band can pull a mark far out, and the centre too.", "The shares of the highest filled and the lowest empty state are means over any states that are degenerate with them. Those within 0.3 eV can differ, since a flatter band nearby can outweigh that state.", "The rest of the states lies in shells that aren't named, such as most elements' outer s, or in no orbital, as between the atoms. Most metals' empty p shells aren't projected on, so their neighbours' counts and shares take in part of that weight.", "These states are calculated without spin–orbit coupling, which would split Hg 5d and Tl 6p.", "The remaining notes are on the crystal's structure and ground state.", "The gap in r²SCAN+rVV10 is typically 20 to 30% too narrow, by our tests.", "With spin–orbit coupling a gap in r²SCAN+rVV10 is usually too narrow, so it needn't be nearer the real one than the gap without."], "structure": {"cell": {"a": 7.706, "c": 6.526}, "sites": [["Tl", "4c", 0, 0.5, 0], ["Hg", "2a", 0, 0, 0], ["Si", "2b", 0, 0, 0.5], ["S", "8i", 0.1566, 0.1566, 0.2997]], "relaxed_in": "r²SCAN+rVV10", "starting_structure": "a calculated one, made by putting other elements into a structure from the Materials Project or the Crystallography Open Database and relaxing it with the learned potential PET-OMat"}, "values": {"filled_shells": {"Tl 6s": {"electrons_per_atom": 1.8, "centre_eV": -4.15, "lower_mark_eV": -6.5, "upper_mark_eV": -0.8}, "Tl 6p": {"electrons_per_atom": 1.0, "centre_eV": null, "lower_mark_eV": null, "upper_mark_eV": -1.3}, "Hg 5d": {"electrons_per_atom": 9.9, "centre_eV": -6.46, "lower_mark_eV": -6.9, "upper_mark_eV": -4.9}, "Si 3p": {"electrons_per_atom": 2.2, "centre_eV": null, "lower_mark_eV": null, "upper_mark_eV": -3.0}, "S 3p": {"electrons_per_atom": 4.7, "centre_eV": -2.43, "lower_mark_eV": -5.9, "upper_mark_eV": -0.6}}, "shares_within_0.3_eV_of_the_valence_band_top_percent": {"S 3p": 74, "Tl 6s": 21, "Hg 5d": 2, "the rest": 2}, "shares_within_0.3_eV_of_the_conduction_band_bottom_percent": {"Tl 6p": 72, "S 3p": 9, "Si 3p": 3, "Tl 6s": 1, "the rest": 15}, "shares_of_the_highest_filled_state_percent": {"S 3p": 71, "Tl 6s": 26, "Hg 5d": 1, "the rest": 3}, "shares_of_the_lowest_empty_state_percent": {"Tl 6p": 77, "S 3p": 6, "Si 3p": 2, "the rest": 15}}, "ground_state": {"method": "r²SCAN+rVV10", "program": "our DFT code", "energy_above_hull_meV_per_atom": 23, "magnetic_order": "none"}, "notes_on_the_results": {"notes": ["Part of Tl 6p lies far down, among the s bands, which pull its lower mark down to −13.0 eV, and can pull its centre too, which comes out at −4.62 eV, so neither is given as a value.", "Part of Si 3p lies far down, among the s bands, which pull its lower mark down to −12.8 eV, and can pull its centre too, which comes out at −6.92 eV, so neither is given as a value."]}, "run_times": {"this_property": ["Our DFT code, r²SCAN+rVV10 single point with density of states (8 atoms, 5×5×5 k-mesh, 11×11×11 k-mesh for the density of states): 19 s on 16 vCPUs (Intel Xeon)."]}}